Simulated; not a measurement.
{"formula": "Sr2YPt4In3", "space_group": "P-4m2", "property": "electric field gradients and quadrupole couplings", "method": {"name": "r²SCAN", "program": "dft", "known_error": "These runs use's own PAW data, which differ from the ground state's."}, "notes": ["The gradients are for atoms at rest. Vzz is the tensor's principal value of largest size. A coupling is the size of eQVzz/h, for the isotope's tabulated quadrupole moment Q (Stone, IAEA, INDC(NDS)-0833, 2021). A site's number counts its element's sites in the structure's order.", "Spin–orbit coupling is left out, which can move the gradients at and beside Pt and In. In our tests it moved some heavy elements' by next to nothing, and Bi's in Bi₂Se₃ by over half."], "caution": "Some of these results are doubtful; see the notes after them.", "structure": {"cell": {"a": 4.614, "c": 11.367}, "sites": [["Sr", "2g", 0, 0.5, 0.2768], ["Y", "1a", 0, 0, 0], ["Pt", "1c", 0.5, 0.5, 0.5], ["Pt", "1d", 0, 0, 0.5], ["Pt", "2g", 0, 0.5, 0.8573], ["In", "1b", 0.5, 0.5, 0], ["In", "2g", 0, 0.5, 0.6212]], "relaxed_in": "r²SCAN", "starting_structure": "a calculated one from the Alexandria database"}, "values": {"sites": {"Sr": {"Vzz_1e21_V_per_m2": 1.38, "asymmetry": 0.07, "isotope": "87Sr", "quadrupole_coupling_size_MHz": 10.2, "highest_NQR_line_MHz": 1.7}, "Y": {"Vzz_1e21_V_per_m2": 6.46, "asymmetry": 0.0}, "Pt1": {"Vzz_1e21_V_per_m2": 13.8, "asymmetry": 0.0, "Vzz_axis": "along c"}, "Pt2": {"Vzz_1e21_V_per_m2": 10.1, "asymmetry": 0.0, "Vzz_axis": "along c"}, "Pt3": {"Vzz_1e21_V_per_m2": 30.8, "asymmetry": 0.48, "Vzz_axis": "at right angles to c"}, "In1": {"Vzz_1e21_V_per_m2": 1.98, "asymmetry": 0.0, "isotope": "115In", "quadrupole_coupling_size_MHz": 37.0, "highest_NQR_line_MHz": 6.17}, "In2": {"Vzz_1e21_V_per_m2": -6.21, "asymmetry": 0.13, "isotope": "115In", "quadrupole_coupling_size_MHz": 116, "highest_NQR_line_MHz": 19.3}}}, "ground_state": {"method": "r²SCAN", "program": "dft", "energy_above_hull_meV_per_atom": 92, "magnetic_order": "none"}, "notes_on_the_results": {"notes": ["By Löwdin's projections in the DFT code, Pt1's d orbitals hold 9.15 electrons, and dxy + dx²−y² − (dxz + dyz)/2 − dz² is −0.06, with z along the axis of Vzz; Pt2's d orbitals hold 9.15 electrons, and dxy + dx²−y² − (dxz + dyz)/2 − dz² is −0.05, with z along the axis of Vzz; Pt3's d orbitals hold 9.10 electrons, and dxy + dx²−y² − (dxz + dyz)/2 − dz² is −0.01, with z along the axis of Vzz. These counts move charge from anions to cations, so they compare only between sites with like neighbours, and to about 0.03 electron. A positive imbalance makes Vzz more positive, but uneven p orbitals, which aren't counted, often outweigh it.", "The gradient at Pt1, Pt2 and Pt3 is what is left of large parts that cancel.", "At Sr, Y, In1 and In2, a coarser mesh of k-points may change the gradient by up to a quarter, or by 0.04 × 10²¹ V/m² where it is small.", "We haven't compared a gradient at Pt1, Pt2 and Pt3 with measurement, so the known error doesn't cover it."]}, "run_times": {"this_property": ["r²SCAN single point with electric field gradients (10 atoms, 1,620 k-points): 2.5 min on 4 vCPUs (Intel Xeon).", "r²SCAN single point with electric field gradients on a coarser k-mesh as a check (10 atoms, 768 k-points): 2.0 min on 4 vCPUs (Intel Xeon).", "r²SCAN single point (10 atoms, 384 k-points): 79 s on 4 vCPUs (Intel Xeon).", "Together these used 23 vCPU-minutes."]}}